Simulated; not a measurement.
{"formula": "Ag3SbS3", "space_group": "R3c", "property": "second-order optical susceptibility", "method": {"name": "r²SCAN perturbation theory to third order, for the electrons at low frequency with the ions held", "program": "The DFT code, with our own scripts for the figures over directions", "known_error": "In our tests on CdTe, ZnGeP₂, GaAs and ZnO, whose gaps in r²SCAN are under 1.5 eV, the largest entries were 1.2, 1.2, 1.35 and 3.2 times those measured with infrared light (ZnO's by Zu et al., arXiv:2304.14532), and a smaller entry was far rougher."}, "notes": ["The response has local fields but no excitons, and keeps r²SCAN's own gap, which is about 1.1 eV on its k-mesh, though a mesh can miss the band edges.", "d is half of χ⁽²⁾, in Voigt's notation with x along a and z along c. Symmetry, and Kleinman's at low frequency, gives the entries that aren't listed, and all change sign in the inverted crystal.", "A powder's d is Kurtz and Perry's root mean square over orientations, which ignores phase matching. The largest d is a size, without its sign.", "The values leave out spin–orbit coupling.", "The remaining notes are on the crystal's structure and ground state.", "A real form can lie above another if it is made at high pressure or temperature. DFT can also misrank two forms, as r²SCAN puts rutile above anatase, and hcp Co above bcc.", "r²SCAN puts Cu's and Ag's filled d levels too high, so such a compound's gap is typically 0.6 to 1.1 eV too narrow, and can close."], "caution": "Some of these results are doubtful; see the notes after them.", "structure": {"cell": {"a": 10.931, "c": 9.261}, "sites": [["Ag", "18b", 0.0415, 0.4139, 0], ["Sb", "6a", 0, 0, 0.1333], ["S", "18b", 0.2135, 0.441, 0.6656]], "relaxed_in": "r²SCAN", "starting_structure": "a measured one from the Crystallography Open Database"}, "values": {"powder_d_pm_per_V": 16.3, "largest_d_with_pump_and_harmonic_polarised_alike_pm_per_V": 39.4, "light_polarised_for_that_d": "along c", "d_pm_per_V": {"d33": 39.4, "d31": -7.94, "d22": -1.69}, "refractive_indices_for_light_polarised": {"across c": 2.873, "along c": 2.684}, "miller_ratio_pm_per_V": 0.049}, "measured": ["Measured: refractive index 2.86 (single crystal, at 1060 nm, in the basal plane, 293 K).", "Measured: refractive index 2.881 (pyrargyrite, at 671 nm, along c).", "Measured: refractive index 3.084 (pyrargyrite, single crystal, at 670.8 nm, in the basal plane, 298 K).", "Measured: refractive index 2.881 (pyrargyrite, single crystal, at 670.8 nm, along c, 298 K).", "Measured: refractive index 2.881 (at 671 nm, along c, lithium light)."], "ground_state": {"method": "r²SCAN", "program": "dft", "energy_above_hull_meV_per_atom": 9, "magnetic_order": "none"}, "notes_on_the_results": {"notes": ["Miller's ratio is the powder's d over the cube of the mean linear susceptibility. The run bounds its own numerical error at 0.06 pm/V in an entry of d.", "A polar vibration, at 15 cm⁻¹, is too near zero to tell whether the crystal would distort.", "The remaining notes are on the crystal's structure and ground state.", "Its cell's c ends 6% longer than in the measured structure from which it began, which is beyond the usual error.", "The crystal lies 9 meV per atom above another structure of this formula, a measured one (COD 9009268) in space group P2_1/c."]}, "run_times": {"this_property": ["r²SCAN DFPT Raman tensors and χ⁽²⁾ with their ground state (14 atoms, 4×4×4 k-mesh, further k-points of its own for the field's response): 2.8 min on 16 vCPUs (Intel Xeon)."]}}